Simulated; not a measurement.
{"formula": "C5H9NO6S", "space_group": "P-1", "property": "refractive index and optical absorption", "method": {"name": "r²SCAN+rVV10 by independent particles, moved to HSE06's gap, without excitons, local fields, phonons or spin–orbit coupling", "program": "dft", "known_error": "In our tests on three crystals of molecules or rare-gas atoms the refractive index was 6 to 9% too high, partly because their relaxed cells are denser than the measured ones."}, "notes": ["The onsets rest on HSE06's gap, which is too narrow in such crystals, and leave out excitons, which lower a real edge and so take back much of that error, or reverse it. In our two tests, that gap lay 0.3 and 0.4 eV above the measured edge of absorption.", "Coordinates of k are in the reciprocal axes of the conventional cell.", "The remaining notes are on the crystal's structure and ground state.", "In a crystal of molecules, the gap in r²SCAN+rVV10 was typically 35 to 45% narrower than by G₀W₀ in our tests."], "structure": {"cell": {"a": 5.619, "b": 8.603, "c": 9.622, "alpha": 111.12, "beta": 102.12, "gamma": 98.88}, "sites": [["C", "2i", 0.083, 0.199, 0.1036], ["C", "2i", 0.1448, 0.7972, 0.8302], ["C", "2i", 0.2911, 0.1764, 0.5742], ["C", "2i", 0.4124, 0.2207, 0.7446], ["C", "2i", 0.3903, 0.608, 0.1714], ["H", "2i", 0.1244, 0.2679, 0.4392], ["H", "2i", 0.242, 0.595, 0.384], ["H", "2i", 0.2611, 0.2259, 0.8007], ["H", "2i", 0.311, 0.587, 0.0504], ["H", "2i", 0.3506, 0.9446, 0.3039], ["H", "2i", 0.3773, 0.9649, 0.7118], ["H", "2i", 0.4354, 0.2089, 0.1531], ["H", "2i", 0.3981, 0.8922, 0.126], ["H", "2i", 0.4782, 0.5041, 0.1738], ["O", "2i", 0.0585, 0.1735, 0.9678], ["O", "2i", 0.119, 0.7875, 0.6949], ["O", "2i", 0.2428, 0.3094, 0.5486], ["O", "2i", 0.2421, 0.03, 0.476], ["O", "2i", 0.2936, 0.219, 0.2055], ["O", "2i", 0.3498, 0.8113, 0.9229], ["N", "2i", 0.4816, 0.9226, 0.2429], ["S", "2i", 0.1232, 0.5993, 0.249]], "relaxed_in": "r²SCAN+rVV10", "starting_structure": "a measured one from the Crystallography Open Database"}, "values": {"refractive_index_at_long_wavelengths": 1.64, "electronic_permittivity": 2.68, "refractive_index_at_589_nm": 1.66, "refractive_index_at_589_nm_by_polarisation": {"at 25° from b": 1.62, "at 17° from a": 1.63, "at 24° from c": 1.72}, "birefringence_at_long_wavelengths": 0.096, "birefringence_at_589_nm": 0.096, "abbe_number": 44, "onset_of_direct_absorption_at_1_per_μm_eV": 4.59, "onset_above_band_gap_eV": 0.14, "onset_of_direct_absorption_at_10_per_μm_eV": 4.61, "direct_absorption_at_589_nm_per_μm": 0, "efficiency_of_an_ideal_solar_cell_0.5_μm_thick_by_direct_absorption_percent": 0.0}, "ground_state": {"method": "r²SCAN+rVV10", "program": "dft", "energy_above_hull_meV_per_atom": 127, "magnetic_order": "none"}, "notes_on_the_results": {"notes": ["Every transition is moved up by 1.03 eV, which makes the least direct gap 4.59 eV, as in HSE06. The band gap in HSE06 is 4.45 eV, and without phonons nothing is absorbed between the two.", "The transition across r²SCAN+rVV10's least direct gap, at a point near k = (−0.16, 0.29, 0.33), is forbidden or nearly so: its Kane energy 2|p|²/m is under 0.01 eV. The first transition at that point whose mean Kane energy is 1 eV or more lies 2.00 eV higher. But absorption is strong just above that gap, so the transition across the least direct gap doesn't describe the edge.", "Some polarisation reaches 1 per μm at 4.59 eV, and each has done so by 5.44 eV. But they don't all reach it at once until 5.96 eV.", "Up to 12 eV, the mean ε₂, smoothed by 0.1 eV, has 7 peaks, of which the lowest in energy and the most prominent are 0.71 at 4.7 eV, 1.3 at 6.7 eV, 1.6 at 8.0 eV and 3.3 at 10.1 eV.", "The remaining notes are on the crystal's structure and ground state.", "Its volume ends 7% smaller than in the measured structure from which it began. The calculation leaves out thermal and zero-point expansion."]}, "run_times": {"this_property": ["HSE06 single point with band energies (44 atoms, 16 k-points, bands at 5 k-points): 24 s on 16 vCPUs (AMD EPYC).", "r²SCAN+rVV10 single point with independent-particle optics (44 atoms, 45 k-points, 179 bands, k·p interpolation between the k-points): 44 s on 16 vCPUs (AMD EPYC).", "r²SCAN+rVV10 single point with independent-particle optics (44 atoms, 45 k-points, 1 k-point for the optics, 66 empty bands): 23 s on 16 vCPUs (AMD EPYC).", "Together these used 24 vCPU-minutes."]}}